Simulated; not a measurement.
{"formula": "AcRhSbO6", "space_group": "P-31c", "property": "Mössbauer parameters", "of": {"nucleus": "121Sb"}, "method": {"name": "r²SCAN", "program": "dft", "known_error": "In our tests its isomer shifts missed 16 measured ones by 0.5 mm/s on average, and its quadrupole couplings missed 83 measured ones of various elements, three of them Sb's, by 10% in the median."}, "notes": ["The parameters are for atoms at rest. Velocities are for the γ ray of 37.13 keV. The coupling is eQVzz, for the ground level's tabulated quadrupole moment Q of −543 mb (Stone, IAEA, INDC(NDS)-0833, 2021).", "The hyperfine field rests on the calculated magnetic order, leaves out its orbital and dipolar parts, and isn't given as a value. At Sb in Pd₂MnSb it was 15% too large (Phys. Rev. C 13, OSTI 7362589).", "The isomer shift is against InSb, from the density at the nucleus by a straight line that is fitted to the measured shifts of 16 sites. In our tests that line put InSb itself at +0.47 mm/s, and not at zero. How well it ranks similar crystals hasn't been tested.", "Spin–orbit coupling is left out, which can move the gradients at and beside Sb. In our tests it moved some heavy elements' by next to nothing, and Bi's in Bi₂Se₃ by over half.", "The gradients are those of the magnetic state, whose order, uneven filling of the orbitals or slight distortion can give a site a gradient or an asymmetry that the structure's symmetry forbids.", "The remaining notes are on the crystal's structure and ground state.", "The magnetic orders were compared without spin–orbit coupling, which is strong on Rh, and can change which is lowest.", "r²SCAN can choose the wrong magnetic order, or give one to a crystal that really has none."], "caution": "The crystal's structure or ground state is in some doubt; see the notes after the results.", "values": {"sites": {"Sb": {"isomer_shift_mm_per_s": 7.01, "quadrupole_coupling_mm_per_s": -3.33, "Vzz_1e21_V_per_m2": 7.6, "asymmetry": 0.16, "Vzz_axis": "at 75° to its shortest bond (to O)", "contact_hyperfine_field_T": null}}}, "structure": {"cell": {"a": 5.271, "c": 10.798}, "sites": [["Rh", "2c", "1/3", "2/3", 0.25], ["Ac", "2b", 0, 0, 0], ["Sb", "2d", "2/3", "1/3", 0.25], ["O", "12i", -0.0002, 0.374, 0.1473]], "relaxed_in": "r²SCAN", "starting_structure": "a calculated one from the Alexandria database"}, "ground_state": {"method": "r²SCAN", "program": "dft", "energy_above_hull_meV_per_atom": 35, "magnetic_order": "ferromagnetic", "kind_of_order_is_decided_in_this_method": false}, "notes_on_the_results": {"notes": ["At Sb the calculation gives a contact hyperfine field of −3.1 T, counted as positive along the crystal's net spin moment.", "By Löwdin's projections, Sb's valence shell holds 1.02 s and 1.76 p electrons, of which the p orbital along the axis of Vzz holds 0.58 electrons, and the two across it 0.59 each on average. These counts move charge from anions to cations, so they compare only between sites with like neighbours, and to about 0.03 electron. In our tests an imbalance of under 0.2 electron followed the gradient poorly. In a few test crystals an s electron was worth about −19 mm/s of shift, and a p electron +1.", "The remaining notes are on the crystal's structure and ground state.", "The magnetic order is undecided, since the lowest states are too close to rank with confidence.", "A distortion to a lower symmetry strains the crystal by up to 1.5% and shifts atoms by up to 0.05 Å, which is averaged out in the structure that is given.", "Without a U, the gap in r²SCAN of a compound with moments on an open d shell can be several times too narrow."]}, "run_times": {"this_property": ["r²SCAN single point with electric field gradients (18 atoms, 147 k-points, spin-polarised): 3.5 min on 4 vCPUs (Intel Xeon).", "r²SCAN single point (18 atoms, 147 k-points, spin-polarised): 3.1 min on 4 vCPUs (Intel Xeon).", "Together these used 27 vCPU-minutes."]}}